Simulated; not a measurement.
{"formula": "Ag5InSn", "space_group": "P4/mmm", "property": "optical response and colour of a metal", "method": {"name": "r²SCAN", "program": "dft", "known_error": "In our tests on 21 metals, its reflectance near 633 nm missed the measured one by 4 percentage points in the median, but by 19 to 28 in copper, TiN and AuAl₂, and in an earlier test by 38 in VN."}, "notes": ["The spectrum is that of independent particles, without local fields or spin–orbit coupling. The free electrons' damping isn't calculated, but taken as 0.1 eV. The transitions between bands are smeared by 0.1 eV, and their lifetimes, which would smooth peaks and dips, are left out.", "A reflectance is a flat surface's at normal incidence, and the colour is that of its mirror reflection in daylight. They and ε are means over polarisations. The film is free-standing and has that mean ε, and the sunlight is AM1.5G. The sphere is far smaller than the wavelength, and a value for a range is a mean over photon energy. The dip is the lowest clear local minimum from 390 to 750 nm, and its place is only rough.", "r²SCAN puts the filled d bands of Ag too high, so any transitions from them begin too low, in a true metal by some tenths of an eV.", "The lowest plasmon is taken as the first energy at which ε₁ rises through zero with an ε₂ under 2, or under 5 if that zero is sharp. The strongest peak of energy loss can lie far higher. Over 8 eV ε₁ often grazes zero, so the plasmon can be many eV wide, and another zero could have counted. Its energy hasn't been tested against measurement.", "The remaining notes are on the crystal's structure and ground state.", "r²SCAN puts grey tin, the reference for Sn, about 0.1 eV per atom too far below white tin, the metal (against the real difference in Mehl et al., arXiv:2010.07168). So a metal's formation energy can be about 0.1 eV too high for each Sn atom, as our fit to measured intermetallics also finds, with a wide scatter. That changes its energy above the hull only where elemental Sn is a competing phase."], "caution": "The crystal's structure or ground state is in some doubt; see the notes after the results.", "structure": {"cell": {"a": 4.34, "c": 7.516}, "sites": [["Ag", "1a", 0, 0, 0], ["Ag", "4i", 0, 0.5, 0.2604], ["In", "1c", 0.5, 0.5, 0], ["Sn", "1b", 0, 0, 0.5]], "relaxed_in": "r²SCAN", "starting_structure": "a calculated one from the Alexandria database"}, "values": {"unscreened_plasma_energy_of_free_electrons_eV": 7.64, "least_unscreened_plasma_energy_over_polarisations_eV": 7.54, "polarisation_of_plasmon_and_onset": "none, as they are those of the mean ε", "lowest_plasmon_eV": 8.43, "interband_onset_eV": null, "reflectance_percent": {"450 nm": 63, "550 nm": 67, "633 nm": 74, "650 nm": 75}, "permittivity_at_633_nm": {"ε1": -13, "ε2": 9.4}, "dip_in_reflectance": {"wavelength_nm": 510, "reflectance_percent": 62}, "interband_ε2": {"0.5 eV": 57, "0.75 eV": 37, "1 eV": 25, "1.25 eV": 11, "1.5 eV": 6.6, "2 eV": 8.6, "3 eV": 6.7, "5 eV": 4.0}, "plasmonic_quality_−ε1/ε2_at_633_nm": 1.4, "colour_CIELAB": {"L*": 86, "a*": 4, "b*": 4, "C*": 6}, "sunlight_absorbed_by_an_opaque_piece_percent": 20, "daylight_through_a_10_nm_film_percent": 37, "width_of_hyperbolic_range_eV": 0.0, "absorption_of_a_small_sphere_in_water_um2_per_um3": {"400 to 700 nm": 23, "700 to 1350 nm": 2.0}, "mean_interband_ε2_from_800_to_2500_nm": 25}, "ground_state": {"method": "r²SCAN", "program": "dft", "energy_above_hull_meV_per_atom": 97, "magnetic_order": "none"}, "notes_on_the_results": {"notes": ["The free electrons' plasma energy is 7.64 eV (7.5 across c and 7.8 along c). With the transitions between bands, the lowest plasmon lies at 8.43 eV, where the mean ε₁ rises through zero and ε₂, with the free electrons' part, is 1.8.", "Up to 8 eV, the mean ε₂ of the transitions between bands has a local peak of 9.3 at 2.5 eV. It is already over 1 at 0.3 eV, the lowest energy that is looked at, so no onset is given. A clear window, in which it stays under 1 just above the plasmon, is looked for only where the plasmon lies under 5 eV.", "The absorption of a small sphere of it in water has no strong, clear peak between 0.5 and 5 eV, but rises to 120 μm² per μm³ by 5 eV. The sphere's plasmon needs ε₁ near −3.5 and a small ε₂.", "The remaining notes are on the crystal's structure and ground state.", "Another structure of this formula, one from Alexandria in space group C2/c, lies 53 meV per atom below the crystal."]}, "run_times": {"this_property": ["r²SCAN single point with independent-particle optics (7 atoms, 392 k-points, 196-point k-mesh for the optics, 105 bands, k·p interpolation between the k-points): 49 s on 4 vCPUs (Intel Xeon)."]}}